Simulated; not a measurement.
{"formula": "Ba(AsF6)2", "space_group": "P1", "property": "point defect", "of": {"defect": "interstitial Ba"}, "method": {"name": "r²SCAN+rVV10 supercell at one k-point, searched from several starting structures in PBEsol, corrected for its size, and set against HSE06's band edges", "program": "VASP 6.6.1, with our DFT code for the band edges and the permittivity, and pydefect 0.10.1 for the correction"}, "notes": ["Charges from +2 to −2 were calculated, in a supercell of 60 atoms whose images lie 9.8 Å apart. There, at one mean-value k-point, away from Γ, VASP relaxed ten defect structures with PBEsol, and then, with r²SCAN+rVV10, the best at each charge that the defect held. A relaxation stops, often at its first step in the second functional, once it is predicted to gain under 4 meV more in the first or 8 meV in the second, and that gain is counted. One that runs out of steps may have up to 50 meV left. The size correction (after Kumagai and Oba) uses a static permittivity of 3.8 to 4.9 by axis.", "Only its likeliest places were calculated, so a lower one may have been missed. Only the nearest neighbours are listed, so longer bonds may be left out.", "The remaining notes are on the crystal's structure and ground state.", "The gap of a halide in r²SCAN+rVV10 is typically 25 to 35% too narrow, by our tests."], "caution": "Some of these results are doubtful; see the notes after them.", "structure": {"cell": {"a": 4.907, "b": 5.307, "c": 9.556, "alpha": 76.6, "beta": 74.54, "gamma": 62.52}, "sites": [["Ba", "1a", 0, 0, 0], ["As", "1a", 0.4859, 0.5433, 0.2646], ["As", "1a", 0.9002, 0.6747, 0.7371], ["F", "1a", 0.0508, 0.512, 0.9065], ["F", "1a", 0.1001, 0.8836, 0.7138], ["F", "1a", 0.0845, 0.7476, 0.2861], ["F", "1a", 0.2105, 0.407, 0.652], ["F", "1a", 0.4546, 0.4612, 0.0965], ["F", "1a", 0.4509, 0.2412, 0.3538], ["F", "1a", 0.5191, 0.8523, 0.1496], ["F", "1a", 0.5228, 0.6446, 0.4104], ["F", "1a", 0.5892, 0.9331, 0.8489], ["F", "1a", 0.6913, 0.4653, 0.7942], ["F", "1a", 0.7356, 0.8453, 0.5885], ["F", "1a", 0.8889, 0.3548, 0.2093]], "relaxed_in": "r²SCAN+rVV10", "starting_structure": "a guess, made by putting other elements into another crystal's structure, and relaxing or resizing it with learned potentials"}, "values": {"stable_charges": null, "transition_levels": null, "formation_energy_with_fermi_level_at_valence_band_top_eV": null, "formation_energy_with_fermi_level_in_mid_gap_eV": null}, "ground_state": {"method": "r²SCAN+rVV10", "program": "our DFT code", "energy_above_hull_meV_per_atom": 0, "magnetic_order": "none"}, "notes_on_the_results": {"notes": ["The band edges are HSE06's, by our DFT code, 8.1 eV apart. Aligned by the mean electrostatic potential, HSE06's valence-band top lies 1.18 eV below r²SCAN+rVV10's, and its conduction-band bottom 0.56 eV above r²SCAN+rVV10's, whose gap is 6.32 eV with the supercell's settings. Unless it is said below, a deep level stays put while those edges move, so its depth changes by that edge's shift.", "The defect's levels aren't settled, since at a charge of 0 and −1 the whole cell rearranged. Started from the same rearrangement, the perfect supercell gains nothing that matters in PBEsol, so the rearrangement is the defect's own, and reaches too far for this cell.", "The study goes on without counting those runs of the defect, so none of the numbers below is settled. That leaves no calculated state at a charge of 0 and −1, though one there may be stable. It may lie far lower, so any formation energy below may be far too high, and any charge beyond those that were calculated is a guess. As the Fermi level rises through the gap, the defect's charge goes from +2 to +1, then 0. (+2/+1) lies 4.20 eV above the valence-band top and 3.85 eV below the conduction-band bottom: its electron traps itself on a single As (one with 6 F neighbours). That comes from the closed shell's own orbital, counted from the band edge, which avoids the self-interaction that spreads such a carrier. This level moves with that edge, so HSE06's shift is no part of its depth. In our tests an electron that spreads this far over its neighbours came out up to 1 eV deeper than in HSE06, where that charge often wasn't stable. (+1/0) isn't settled: at a charge of 0, a state that holds its electron may be missing. It isn't known whether the defect can turn negative.", "At a charge of +2, it has 11 F at 2.63 to 3.15 Å. At a charge of +1 the defect has the trapped electron. 33% of its orbital is on one As, with 66% in all on six F nearby. The As's 6 bonds to F, of 1.71 to 1.79 Å, lengthen by between 0.08 and 0.24 Å.", "Formation energy, not settled: 0.34 eV with the Fermi level in mid-gap (−7.71 eV at the valence-band top and 4.29 eV or less at the conduction-band bottom), under the conditions of growth that favour the defect most, with a chemical potential, counted from the element at 0 K, of −8.77 eV for Ba, in equilibrium with solid Ba(AsF₆)F (structure by analogy) and solid Ba(AsF₃)(AsF₆)₂ (structure by analogy). Under the conditions that favour it least, it costs 3.68 eV more. Where the energy is below zero, the defect would form until it had moved the Fermi level.", "At a charge of +1 the defect can capture a hole from the valence-band top, which frees 4.20 eV. Its luminescence isn't settled, since its levels aren't, so these numbers are only for information. The atoms then move, by 4.7 amu^½ Å in mass-weighted distance, and give 2.44 eV to phonons, so the emission peaks at 1.76 eV. Of that relaxation, 0.56 eV is the correction for the cell's size, mostly for the ions' polarisation beyond it. The motion and its forces are only those within the cell. By the forces that set off that motion, the phonons' mean energy is 54 meV, and so the Huang–Rhys factor is 45. That makes the band 0.85 eV wide at half its height in the cold, and 0.97 eV at 300 K. The two states' parabolas cross 0.32 eV up, which is the classical barrier to capture without light. Any error in HSE06's gap passes into these energies.", "At a charge of −1 and −2 at least one starting structure didn't settle, or rearranged the whole cell, and is left out.", "These further numbers aren't settled. States at a charge of 0 and −1 aren't counted, since the whole cell rearranged. If they are counted, then by r²SCAN+rVV10's own states, at +2, +1, 0 and −1, without the trapped one, the metastable (+1/0) lies 3.03 eV below the conduction-band bottom, (+2/0) lies 2.84 eV below the conduction-band bottom and (0/−1) lies 1.44 eV below the conduction-band bottom."], "on_the_method": {"known_error": "This sort of defect wasn't checked systematically, but donors' levels deeper than 0.1 eV were 0.4 eV from measured ones on average, and anion vacancies' 0.6 eV; formation energies were 0.5 eV off for Schottky and Frenkel pairs, nearly all in halides, and a like calculation of neutral oxygen vacancies was 0.8 eV off."}}, "run_times": {"this_property": ["Our DFT code, r²SCAN single point (15 atoms, 60 k-points): 22 s on 4 vCPUs (AMD EPYC).", "Our DFT code, r²SCAN single point (15 atoms, 192 k-points): 12 s on 16 vCPUs (AMD EPYC).", "Our DFT code, r²SCAN single point with band energies, 2 runs (15 atoms, 60 k-points): 9 s (bands at 52 k-points) and 17 s (bands at 176 k-points) on 16 vCPUs (AMD EPYC).", "Our DFT code, HSE06 single point with band energies (15 atoms, 24 k-points, bands at 2 k-points): 84 s on 16 vCPUs (AMD EPYC).", "Our DFT code, r²SCAN single point with band energies (15 atoms, 96 k-points, bands at 4 k-points): 11 s on 16 vCPUs (AMD EPYC).", "Our DFT code, r²SCAN DFPT Γ-point phonons, permittivity and Born charges with their ground state (15 atoms, 60 k-points, further k-points of its own for the field's response): 45 s on 16 vCPUs (AMD EPYC).", "pydefect, finite-size charge corrections, 19 runs: 2 to 3 s each on 4 vCPUs, summing to 41 s.", "Its runs, timed or not, include those on the perfect crystal, and any on an element, but not those behind its hull of competing phases."]}}